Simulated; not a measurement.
{"formula": "LiCd4Ge5O14(OH)", "space_group": "P-1", "property": "effective masses", "method": {"name": "r²SCAN without spin–orbit coupling or phonons, as the bare bands' conductivity masses, averaged over each edge's carriers at 300 K", "program": "The DFT code and BoltzTraP2 26.3.1", "known_error": "We have no test on bands as narrow as its holes', whose masses depend strongly on the functional, and whose real carriers often hop as small polarons, while in our tests the electrons' masses of 12 semiconductors were 8% off HSE06's."}, "notes": ["A carrier's mass is the harmonic mean over directions.", "The distance to the next band is the least at one k-point, among the states within 0.1 eV of the edge.", "A density-of-states mass gives the effective density of states at 300 K, and can lie under the conductivity mass where a band isn't parabolic.", "Coordinates of k are in the reciprocal axes of the conventional cell.", "The remaining notes are on the crystal's structure and ground state.", "The gap in r²SCAN is typically 20 to 30% too narrow, by our tests."], "values": {"electron_mass_mₑ": 0.33, "electron_masses_by_direction_mₑ": {"at 17° from the normal to the ac plane": 0.31, "at 13° from a": 0.33, "at 11° from c": 0.34}, "electron_density_of_states_mass_mₑ": 0.32, "effective_density_of_conduction_states_at_300_K_per_cm3": 4.6e+18, "conduction_bottom_at": "Γ", "distance_to_the_next_conduction_band_eV": 1.49, "hole_mass_mₑ": 9.7, "hole_masses_by_direction_mₑ": {"at 13° from the normal to the ab plane": 6.4, "at 18° from [110]": 10, "at 13° from [1−10]": 18}, "hole_density_of_states_mass_mₑ": 8.3, "effective_density_of_valence_states_at_300_K_per_cm3": 6e+20, "valence_top_at": "near k = (0.44, 0.16, 0.11)", "distance_to_the_next_valence_band_eV": 0.01}, "structure": {"cell": {"a": 7.078, "b": 7.943, "c": 12.288, "alpha": 105.49, "beta": 93.08, "gamma": 94.44}, "sites": [["Li", "2i", 0.1766, 0.364, 0.4047], ["Cd", "2i", 0.225, 0.7561, 0.9808], ["Cd", "2i", 0.3156, 0.9634, 0.2646], ["Cd", "2i", 0.3673, 0.1824, 0.5568], ["Cd", "2i", 0.4458, 0.4037, 0.8504], ["Ge", "2i", 0.0708, 0.5259, 0.1743], ["Ge", "2i", 0.141, 0.7236, 0.4436], ["Ge", "2i", 0.2061, 0.9912, 0.7738], ["Ge", "2i", 0.2792, 0.1812, 0.0418], ["Ge", "2i", 0.3946, 0.6441, 0.6479], ["O", "2i", 0.0086, 0.0049, 0.3038], ["O", "2i", 0.0646, 0.208, 0.4957], ["O", "2i", 0.0805, 0.5448, 0.3216], ["O", "2i", 0.1035, 0.2977, 0.1192], ["O", "2i", 0.1444, 0.0662, 0.913], ["O", "2i", 0.1519, 0.4731, 0.8895], ["O", "2i", 0.235, 0.5885, 0.5245], ["O", "2i", 0.2449, 0.6756, 0.1506], ["O", "2i", 0.2724, 0.7765, 0.7597], ["O", "2i", 0.3162, 0.886, 0.4368], ["O", "2i", 0.3393, 0.0109, 0.0956], ["O", "2i", 0.3806, 0.1199, 0.7316], ["O", "2i", 0.4023, 0.2387, 0.3787], ["O", "2i", 0.4411, 0.4524, 0.6788], ["O", "2i", 0.4658, 0.3237, 0.0242], ["H", "2i", 0.0216, 0.0814, 0.3878]], "relaxed_in": "r²SCAN", "starting_structure": "a calculated one from the Materials Project"}, "ground_state": {"method": "r²SCAN", "program": "dft", "energy_above_hull_meV_per_atom": 1, "magnetic_order": "none"}, "run_times": {"this_property": ["r²SCAN single point with band energies, 7 runs (52 atoms, 18 k-points): from 22 s (bands at 1 k-point) to 4.1 min (bands at 261 k-points) on 16 vCPUs, summing to 15 min.", "BoltzTraP2, band interpolation and Boltzmann transport (52 atoms, 11 bands, 660 irreducible k-points): 34 s on 4 vCPUs (AMD EPYC).", "Together these used 4.0 vCPU-hours."]}}